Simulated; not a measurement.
{"series": "Core levels after a step on bare Ir(111): first MCl₅ dissociates at its bond to Cl; and in this step the fragment gives Cl to the face", "what_changes": "the central atom M", "about": "These values are gathered from the members' own records, and the series may have further members that aren't given here. A pair of members is compared in the methods that have both. The methods disagree on it if two put it in opposite orders, each by more than any stated margin, and it's otherwise too close to tell if one is within that margin. Signs are counted likewise. A percentage is null where the mean size is within the margin. Agreement between methods doesn't show that they're right.", "quantities": [{"quantity": "Cl 2p3/2 binding energy from the Fermi level, in eV", "methods_and_checks": ["Plane-wave PAW DFT in VASP 6.6.1, as the difference of total energies with and without a core hole, corrected on a surface for the hole's periodic images. Each functional takes the same structure, which r²SCAN+rVV10 in our DFT code relaxed, mostly from a learned potential's proposal. Each element's binding energies are tied to one measured line, so the functionals' agreement on their size shows little, and it's their changes between members that test them. The runs have a frozen core, and on our test molecules r²SCAN's 2p shifts of Al, Si, P and S were on average 6 to 7% larger than all-electron PySCF's, by up to 0.6 eV, and some metals' were off by as large a share or more. A small shift whose initial- and final-state parts nearly cancel can be off by a larger one. A member with unlike atoms of an element gives the sort that its note names. Unless the quantity names an element, that atom can be of another element from one member to the next, as the one that binds comes first. Outside metals each face has its own zero, its vacuum level, so a change of binding energy between faces includes that of their potentials, and spectra wouldn't show it as it stands. Members can differ in their site and coverage, and their own records have the known errors."], "members": [{"member": "Mo", "note": "2p3/2 of Cl, bonded to 3 Ir of the surface; its sort is unchecked against measurements", "r²SCAN": 198.64, "RPBE": 198.73, "PBEsol": 198.79}, {"member": "W", "note": "2p3/2 of Cl, bonded to 3 Ir of the surface; its sort is unchecked against measurements", "r²SCAN": 198.59, "RPBE": 198.68, "PBEsol": 198.74}], "agreement": {"margin": 0.1, "all methods": {"on_each_member's_sign": {"agree": 2, "disagree": 0}, "on_each_pair's_order": {"agree": 0, "disagree": 0, "too_close_to_tell": 1}}, "RPBE against r²SCAN": {"on_each_member's_sign": {"agree": 2, "disagree": 0}, "on_each_pair's_order": {"agree": 0, "disagree": 0, "too_close_to_tell": 1}, "mean_difference": 0.09, "mean_absolute_difference_as_percent_of_the_mean_size": 0.0, "mean_absolute_difference_in_changes_between_members_as_percent_of_their_mean_size": null}, "PBEsol against r²SCAN": {"on_each_member's_sign": {"agree": 2, "disagree": 0}, "on_each_pair's_order": {"agree": 0, "disagree": 0, "too_close_to_tell": 1}, "mean_difference": 0.15, "mean_absolute_difference_as_percent_of_the_mean_size": 0.1, "mean_absolute_difference_in_changes_between_members_as_percent_of_their_mean_size": null}}}, {"quantity": "shift from the substrate's own line, of a surface atom that the species has changed, in eV", "methods_and_checks": ["Plane-wave PAW DFT in VASP 6.6.1, as the difference of total energies with and without a core hole, corrected on a surface for the hole's periodic images. Each functional takes the same structure, which r²SCAN+rVV10 in our DFT code relaxed, mostly from a learned potential's proposal. Each element's binding energies are tied to one measured line, so the functionals' agreement on their size shows little, and it's their changes between members that test them. The runs have a frozen core, and on our test molecules r²SCAN's 2p shifts of Al, Si, P and S were on average 6 to 7% larger than all-electron PySCF's, by up to 0.6 eV, and some metals' were off by as large a share or more. A small shift whose initial- and final-state parts nearly cancel can be off by a larger one. A member with unlike atoms of an element gives the sort that its note names. Unless the quantity names an element, that atom can be of another element from one member to the next, as the one that binds comes first. Outside metals each face has its own zero, its vacuum level, so a change of binding energy between faces includes that of their potentials, and spectra wouldn't show it as it stands. Members can differ in their site and coverage, and their own records have the known errors."], "members": [{"member": "Mo", "note": "4f7/2 of surface Ir bonded to 9 Ir, and to Cl and Mo of the species; its sort is unchecked against measurements", "r²SCAN": -0.21, "RPBE": -0.21, "PBEsol": -0.2}, {"member": "W", "note": "4f7/2 of surface Ir bonded to 9 Ir, and to W of the species; its sort is unchecked against measurements", "r²SCAN": -0.12, "RPBE": -0.14, "PBEsol": -0.15}], "agreement": {"margin": 0.1, "all methods": {"on_each_member's_sign": {"agree": 2, "disagree": 0}, "on_each_pair's_order": {"agree": 0, "disagree": 0, "too_close_to_tell": 1}}, "RPBE against r²SCAN": {"on_each_member's_sign": {"agree": 2, "disagree": 0}, "on_each_pair's_order": {"agree": 0, "disagree": 0, "too_close_to_tell": 1}, "mean_difference": -0.01, "mean_absolute_difference_as_percent_of_the_mean_size": 6.1, "mean_absolute_difference_in_changes_between_members_as_percent_of_their_mean_size": null}, "PBEsol against r²SCAN": {"on_each_member's_sign": {"agree": 2, "disagree": 0}, "on_each_pair's_order": {"agree": 0, "disagree": 0, "too_close_to_tell": 1}, "mean_difference": -0.01, "mean_absolute_difference_as_percent_of_the_mean_size": 12.1, "mean_absolute_difference_in_changes_between_members_as_percent_of_their_mean_size": null}}}]}